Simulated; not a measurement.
{"formula": "CoSn3(PO4)4", "space_group": "Pm", "property": "altermagnetism and spin splitting", "method": {"name": "r²SCAN+U (U = 2.3 eV on Co)", "program": "dft", "known_error": "Its classing of a given order agreed with a second analysis for all 137 antiferromagnets in our tests, so it is as sure as the calculated order and structure."}, "notes": ["The values leave out spin–orbit coupling.", "The remaining notes are on the crystal's structure and ground state.", "In our tests on oxides, the gap in r²SCAN with a U missed measured ones by 0.5 eV on average, and was about as often too wide as too narrow.", "r²SCAN+U can choose the wrong magnetic order, or give one to a crystal that really has none."], "structure": {"cell": {"a": 4.999, "b": 6.038, "c": 10.146, "beta": 89.97}, "sites": [["Co", "1a", 0.0371, 0, -0.0019], ["Sn", "1a", 0.3701, 0, 0.4882], ["Sn", "1b", 0.5318, 0.5, 0.0586], ["Sn", "1b", 0.8734, 0.5, 0.5595], ["P", "1a", 0.5638, 0, 0.1834], ["P", "1a", 0.7811, 0, 0.6816], ["P", "1b", 0.0988, 0.5, 0.8825], ["P", "1b", 0.3521, 0.5, 0.3494], ["O", "1a", 0.0559, 0, 0.613], ["O", "1a", 0.2672, 0, 0.1623], ["O", "1a", 0.6305, 0, 0.3329], ["O", "1a", 0.8108, 0, 0.8279], ["O", "1b", 0.156, 0.5, 0.7387], ["O", "1b", 0.2609, 0.5, 0.2048], ["O", "1b", 0.6508, 0.5, 0.3572], ["O", "1b", 0.7947, 0.5, 0.9092], ["O", "2c", 0.24, 0.3016, 0.9553], ["O", "2c", 0.2209, 0.296, 0.4199], ["O", "2c", 0.6055, 0.1929, 0.6214], ["O", "2c", 0.7092, 0.2011, 0.1152]], "relaxed_in": "r²SCAN+U (U = 2.3 eV on Co)", "starting_structure": "a calculated one from the Materials Project"}, "values": {"is_altermagnet": false, "largest_spin_moment_within_a_sphere_μB": 2.62}, "ground_state": {"method": "r²SCAN+U", "program": "dft", "energy_above_hull_meV_per_atom": 108, "magnetic_order": "antiferromagnetic"}, "notes_on_the_results": {"notes": ["In the calculated order, spins are parallel out to 5.00 Å, and opposed in all of the Co–Co pairs at 6.04 Å and in all at 7.84 Å. The real crystal's pattern can be another.", "It isn't an altermagnet, since a translation takes one spin's atoms to the other's, which makes the two spins' bands the same at every k-point. None of the orders that were searched is one."]}}